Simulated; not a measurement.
{"property": "adsorption energy", "adsorbate": "SF6", "adsorbate_name": "sulfur hexafluoride", "adsorbate_formula": "F6S", "surface": "bare Rh(111)", "series": ["Adsorption of fluorinating gases on bare Rh(111), changing the gas", "Adsorption of compounds of S on bare Rh(111), changing the ligands", "Adsorption of the compounds MF6 on bare Rh(111), changing the central atom M", "Adsorption of SF6 on the close-packed faces of bare metals, changing the metal"], "definition": "The energy of the slab with one adsorbate, less those of the relaxed clean slab and the free adsorbate, so that a negative one means binding. It has no zero-point, thermal or spin–orbit term.", "method": "Plane-wave PAW DFT, with a dipole correction and Gaussian smearing of 0.2 eV, extrapolated to none. r²SCAN+rVV10 relaxed the slabs at a cutoff of 570 eV with a shifted 2×2 mesh, and their energies are single points with a Γ-centred 3×3 mesh. rev-vdW-DF2 and vdW-DF2 each relaxed the lowest structure and its references again, with no search of its own (so a looser form may be lower in it) and with the slab scaled to its own lattice, at 510 eV (570 for vdW-DF2). The free adsorbate is in a box, at Γ with 0.01 eV of smearing. The DFT code's cutoffs are the middle of a smooth edge, and its single points have its search for lower electronic states. The slab's runs have no spin, though r²SCAN+rVV10 would lower the clean one's free energy at this smearing by 0.10 eV by making it magnetic, which is probably an artefact.", "slab": "The slab was cut from the bulk crystal, with 4 atomic layers. The lowest 2 are held at the bulk's places. Its cell has 64 Rh, and one adsorbate on one side, which is 1.01 per nm².", "search": "The learned potential PET-MAD with D3 and another learned potential proposed poses from 240 starts and 48 further moves. DFT took a few steps in 12 trials, and went on to relax 7. The search was for the whole molecule, and didn't look for its reactions, whose products may lie much lower. Starts were put in contact, so a barrier may lie between the gas and a structure here.", "known_errors": "Against 16 measured energies of NH₃ and small organic molecules on Cu, Ag, Au and Pt, r²SCAN+rVV10 failed our check. It missed them by 0.22 eV on average (31% of their mean), always binding too strongly, and changes between like cases by 0.22 eV (42%). The other methods' errors in the energies were 11% in rev-vdW-DF2, 34% in vdW-DF2 and 55% in RPBE (4 cases). None of those adsorbates had F. Against the RPA on its own structures, on Cu, Ru, Mo and TiN, r²SCAN+rVV10 bound molecules more strongly by 0.42 eV on average (44%, in 38 cases), and atoms and radicals by 0.45 eV (12%, in 17). rev-vdW-DF2 did so by 21% and 13%. In 70 random cases, two searches that were at least as thorough as this one differed by over 0.05 eV in five (by up to 1.2 eV, or about 50%), and in a sixth only one of them found a minimum with the molecule whole. So a lower structure is missed in a few per cent or more. In 25 cases, 1.3 to 2 times the area moved the energy by 0.02 eV on average (1%), and 0.19 at most. On ten metallic faces two more held layers moved CO's and O's energies by 0.06 eV on average (2%), and by 0.13 at most.", "adsorption_energy_eV": {"r²SCAN+rVV10": -0.32, "rev-vdW-DF2": -0.2, "vdW-DF2": null}, "why_null": {"vdW-DF2": "It didn't keep this form in that functional. It is split into F3S (with no bond to the surface) and 3 × F (bonded to the surface's Rh). Within the adsorbate 3 S–F bonds opened."}, "agreement": "The 2 functionals agree on the sign. They span 0.12 eV, or 38% of r²SCAN+rVV10's value.", "lower_product_from_another_start": {"about": "So in r²SCAN+rVV10 the whole adsorbate is at best metastable. The barrier to this wasn't calculated and may be high, and other products may lie lower.", "binding": "It is split into F3S (bonded to the surface's Rh) and 3 × F (bonded to the surface's Rh). Within the adsorbate 3 S–F bonds opened.", "energy_from_the_same_zero_eV": {"r²SCAN+rVV10": -1.88, "rev-vdW-DF2": -1.86, "vdW-DF2": -2.77}}, "in_r²SCAN+rVV10": {"geometry": {"about": "A bond here is a distance within 0.4 Å of the sum of two covalent radii, or 0.3 Å with H.", "binding": "No atom of it is within bonding distance of the surface, and it has no ordinary hydrogen bond.", "pair_that_comes_nearest_to_a_bond_ang": {"adsorbate F to surface Rh": 3.07}, "height_of_its_lowest_F_over_the_outermost_Rh_ang": 3.06, "its_most_changed_bonds_free_and_adsorbed_ang": {"S–F": [[1.574, 1.58], [1.574, 1.58], [1.574, 1.58], [1.574, 1.572]]}, "largest_move_in_the_slab_but_for_H_ang": {"Rh": 0.01}, "shortest_distance_to_its_periodic_images_ang": 8.48}, "parts_of_the_energy_eV": {"straining_the_slab": 0.0, "straining_the_adsorbate": 0.0, "joining_the_two_in_those_shapes": -0.32}, "rVV10's_term_within_the_whole_eV": -0.26, "bader_charges_e": {"net_on_the_adsorbate's_atoms": -0.06}, "dipole_of_the_free_adsorbate_debye": 0.0, "work_function_clean_and_covered_eV": [5.23, 5.03], "d_band_centre_of_the_clean_site_from_the_fermi_level_eV": {"Rh": -1.91}, "structure": {"about": "In Å, from the slab's nearest atom, with z along the outward normal.", "cell_ang": [[10.714, 0.0, 0.0], [-5.357, 9.279, 0.0], [0.0, 0.0, 27.0]], "adsorbate": ["S 1.33 -0.73 3.98", "F 0.23 -1.39 4.89", "F 0.20 -0.12 3.06", "F 1.36 -2.03 3.08", "F 1.30 0.56 4.88", "F 2.46 -1.34 4.89", "F 2.43 -0.07 3.06"], "nearest_atoms_of_the_slab": ["Rh 0.00 0.00 0.00", "Rh 2.68 0.00 0.00", "Rh 1.34 -2.32 0.00", "Rh 1.34 2.32 0.00", "Rh -1.34 -2.32 0.00", "Rh 4.02 -2.32 0.00", "Rh 4.02 2.32 0.00", "Rh -2.68 0.00 0.00", "Rh -1.34 2.32 0.00", "Rh 5.36 0.00 0.00"]}}, "as_the_other_functionals_relaxed_it": {"rev-vdW-DF2": {"lattice_longer_by_percent": 0.6, "distance_from_its_F_to_Rh_ang": 3.27}}, "orbital_levels_from_the_vacuum_eV": {"about": "An empty level within 1.2 eV of the vacuum is left out.", "r²SCAN+rVV10": {"free_adsorbate": {"highest_filled": -10.69, "lowest_empty": -2.46}}}, "runs_below": "They are those on the slab with its adsorbate, and any that ran out of memory. The references' had like inputs, and are left out with their warnings. The first steps were stopped after six on purpose, which the DFT code can call a failure.", "run_times": ["relaxations with a learned potential, and not DFT (71 atoms): 13 s on one shared H100.", "search for poses with the learned potential PET-MAD-S 1.6.0 and D3 (71 atoms): 1,423 s on 16 vCPUs (Intel Xeon).", "r²SCAN+rVV10 first steps from several poses in the DFT code, 4 runs (71 atoms): 375 to 2,605 s each on 8 vCPUs (AMD EPYC, Intel Xeon).", "r²SCAN+rVV10 relaxation, 7 runs (71 atoms): 69 to 1,331 s each on 8 vCPUs (AMD EPYC, Intel Xeon).", "r²SCAN+rVV10 single point, 2 runs (71 atoms): 296 to 451 s each on 8 vCPUs (AMD EPYC).", "rev-vdW-DF2 relaxation, 2 runs (71 atoms): 104 to 328 s each on 8 vCPUs (AMD EPYC).", "rev-vdW-DF2 single point, 2 runs (71 atoms): 124 to 313 s each on 8 vCPUs (AMD EPYC, Intel Xeon).", "vdW-DF2 relaxation, 2 runs (71 atoms): 327 to 387 s each on 8 vCPUs (AMD EPYC).", "vdW-DF2 single point, 2 runs (71 atoms): 134 to 164 s each on 8 vCPUs (Intel Xeon)."]}